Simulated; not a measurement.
{"formula": "RbF", "space_group": "Fm-3m", "property": "the gap and the moments in HISS, a hybrid with two range separations", "method": {"name": "a middle-range hybrid, starting from the crystal as relaxed in r²SCAN", "program": "dft", "run_in": "HISS", "in_general": "HISS has exact exchange only at middle range (Lucero et al., 2012). Spin–orbit coupling and zero-point motion are left out. Allowing for those, in our tests it usually beat HSE06 in main-group semiconductors above 1.5 eV (tetrahedral ones mostly within 0.3), copper and silver halides, and wide-gap ionic crystals, though there it stays too narrow. Narrower gaps were too wide, and transition-metal oxides' by up to 3 eV. The DFT code gives the levels and the moments, and our own scripts find the band edges among them.", "caveats": ["The authors of HISS fitted its three parameters partly to the band gaps of a small set of solids, and this crystal may have been among them."]}, "notes": ["The DFT code calculated the crystal as relaxed in r²SCAN, with no atom moved, in HISS, which has exact exchange only at middle range, on PBE: at most 36%, where two electrons are 0.8 Å apart, and none where they meet or are far apart."], "values": {"band_gap_by_HISS_in_eV": 8.67, "excess_of_the_least_direct_gap_over_the_band_gap_by_HISS_in_eV": 0.18}, "structure": {"cell": {"a": 5.636}, "sites": [["Rb", "4a", 0, 0, 0], ["F", "4b", 0.5, 0.5, 0.5]], "relaxed_in": "r²SCAN", "starting_structure": "a measured one from the Crystallography Open Database"}, "notes_on_the_results": {"notes": ["Band gap (HISS): 8.67 eV, indirect, from X to Γ. The least direct gap is 8.85 eV, at Γ. r²SCAN's own gap is 6.37 eV, and its least direct gap is 6.47 eV."]}, "run_times": {"this_calculation": ["HISS single point with band energies (2 atoms, 5×5×5 k-mesh, bands at 3 k-points): 4 s on 16 vCPUs (AMD EPYC)."]}}